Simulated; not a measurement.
{"material": "amorphous Dy₀.₇Ga₀.₃O₁.₅ on 4H-SiC", "family": "amorphous insulators on GaN and silicon carbide", "design": {"channel": "4H-SiC", "host": "Dy", "guest": "Ga", "share": 0.3, "nitrogen": 0}, "what": "one periodic stack of amorphous Dy₀.₇Ga₀.₃O₁.₅ and 4H-SiC(0001), with two interfaces", "formula": "Dy28Ga12C120H24O72Si120", "method": "Quenched from the melt with the learned potential PET-MAD, and partly relaxed in r²SCAN (our DFT code) with the channel's inner planes held. The barriers use this stack's line-up, HSE06 edges for the channel, and dielectric-dependent PBE0 edges for the vibrating glass. The channel is two mirrored halves, whose backs are capped with hydrogen and face each other across a gap.", "check_against_measurements": {"summary": "Barriers for holes were compared with 18 photoemission values from three groups, mostly of simple oxides on GaN. A change of insulator within one group's values was 0.63 eV off, against 1.03 eV for predicting no change, but among the metal oxides alone it was hardly better than predicting no change. Barriers for electrons failed the same check (1.6 eV off, no better than no change), and oxynitrides, the interface's own dipole and the other properties are unchecked.", "properties": {"barrier for holes": {"bar": "missed, with an error in a change of 0.63 eV, where 0.5 was allowed and predicting no change gives 1.03", "least_change_taken_as_resolved": "0.65 eV"}}, "failed": {"barrier for electrons": "an error in a change of 1.63 eV, against a bar of 0.50 and 1.60 for predicting no change"}}, "known_limit": "Against 12 measured cases on GaN and SiC, ten of this method's conduction edges were within about 0.8 eV, as often high as low. MgO's was about 3 eV too low, and that of an oxide of Al and Ti 1.5 eV too high. So a change in the barrier for electrons between insulators was no better than predicting none. Where our DFT code holds a lanthanide's 4f shell in the core, it uses pslibrary's PAW files with an added f projector. That projector was set by agreement with VASP, so a repeat in VASP isn't wholly independent.", "caveats": ["The learned potential treated Dy as Y. DFT has Dy with its 4f shell in the core, so the edges leave out any 4f levels.", "By our own rule, a cell is partly crystallised if its cations' strongest Bragg peak is over half a perfect crystal's. Glassy ones have 0.15 to 0.4 of it, and some lie between.", "The hybrid's gaps of these glasses can miss those of real films by about 2 eV either way. Silica's is 9.9 eV against a measured 8.9 (Afanas'ev and Stesmans, 2000), and MgO's barriers on GaN are 2.3 eV for holes and 0.1 for electrons, against a measured 1.2 and 2.8 (Supardan and colleagues, 2019)."], "quench_ps": 13.8, "partly_crystallised": false, "strongest_bragg_peak_of_the_cations": 0.352, "barriers_ev": {"electrons": 0.528, "holes": 1.806}, "r2scan_gap_at_one_k_point_ev": 2.115, "largest_force_left_ev_angstrom": 0.078, "structure_from_learned_potential": {"lattice_angstrom": [[9.228, 5.328, 0.0], [-9.228, 5.328, 0.0], [0.0, 0.0, 45.797]], "sites_fractional": [["Si", 0.9976, 0.5011, 0.598], ["Si", 0.1599, 0.8287, 0.5992], ["Si", 0.9952, 0.9992, 0.5992], ["Si", 0.1676, 0.3397, 0.6011], ["Si", 0.329, 0.6695, 0.5991], ["Si", 0.3311, 0.1673, 0.5909], ["Si", 0.5013, 0.5051, 0.598], ["Si", 0.6644, 0.8331, 0.5981], ["Si", 0.5017, 0.0043, 0.6013], ["Si", 0.6663, 0.3391, 0.5987], ["Si", 0.8319, 0.6701, 0.5985], ["Si", 0.8337, 0.1668, 0.5987], ["C", 0.1643, 0.6674, 0.5843], ["C", 0.3314, 0.9989, 0.5861], ["C", 0.1641, 0.169, 0.586], ["C", 0.3329, 0.5033, 0.5855], ["C", 0.4976, 0.8365, 0.5856], ["C", 0.4985, 0.3351, 0.5846], ["C", 0.666, 0.6685, 0.5837], ["C", 0.8316, 0.0003, 0.5845], ["C", 0.6662, 0.1703, 0.5859], ["C", 0.8314, 0.5024, 0.5844], ["C", 0.999, 0.8358, 0.5848], ["C", 0.0004, 0.3342, 0.5852], ["Si", 0.166, 0.6665, 0.5434], ["Si", 0.3331, 0.9989, 0.5433], ["Si", 0.1654, 0.1672, 0.5432], ["Si", 0.333, 0.5011, 0.544], ["Si", 0.4996, 0.834, 0.544], ["Si", 0.5005, 0.3343, 0.5426], ["Si", 0.6667, 0.6674, 0.5432], ["Si", 0.8328, 0.9996, 0.5435], ["Si", 0.667, 0.1672, 0.5441], ["Si", 0.8332, 0.5003, 0.5435], ["Si", 0.9992, 0.8332, 0.5437], ["Si", 0.0003, 0.3337, 0.5439], ["C", 0.1667, 0.5, 0.5298], ["C", 0.3333, 0.8333, 0.5298], ["C", 0.1667, 1.0, 0.5298], ["C", 0.3333, 0.3333, 0.5298], ["C", 0.5, 0.6667, 0.5298], ["C", 0.5, 0.1667, 0.5298], ["C", 0.6667, 0.5, 0.5298], ["C", 0.8333, 0.8333, 0.5298], ["C", 0.6667, 1.0, 0.5298], ["C", 0.8333, 0.3333, 0.5298], ["C", 0.0, 0.6667, 0.5298], ["C", 0.0, 0.1667, 0.5298], ["Si", 0.1667, 0.5, 0.4884], ["Si", 0.3333, 0.8333, 0.4884], ["Si", 0.1667, 1.0, 0.4884], ["Si", 0.3333, 0.3333, 0.4884], ["Si", 0.5, 0.6667, 0.4884], ["Si", 0.5, 0.1667, 0.4884], ["Si", 0.6667, 0.5, 0.4884], ["Si", 0.8333, 0.8333, 0.4884], ["Si", 0.6667, 1.0, 0.4884], ["Si", 0.8333, 0.3333, 0.4884], ["Si", 0.0, 0.6667, 0.4884], ["Si", 0.0, 0.1667, 0.4884], ["C", 0.1667, 0.6667, 0.4747], ["C", 0.3333, 0.0, 0.4747], ["C", 0.1667, 0.1667, 0.4747], ["C", 0.3333, 0.5, 0.4747], ["C", 0.5, 0.8333, 0.4747], ["C", 0.5, 0.3333, 0.4747], ["C", 0.6667, 0.6667, 0.4747], ["C", 0.8333, 0.0, 0.4747], ["C", 0.6667, 0.1667, 0.4747], ["C", 0.8333, 0.5, 0.4747], ["C", 0.0, 0.8333, 0.4747], ["C", 0.0, 0.3333, 0.4747], ["Si", 0.1667, 0.6667, 0.4334], ["Si", 0.3333, 0.0, 0.4334], ["Si", 0.1667, 0.1667, 0.4334], ["Si", 0.3333, 0.5, 0.4334], ["Si", 0.5, 0.8333, 0.4334], ["Si", 0.5, 0.3333, 0.4334], ["Si", 0.6667, 0.6667, 0.4334], ["Si", 0.8333, 0.0, 0.4334], ["Si", 0.6667, 0.1667, 0.4334], ["Si", 0.8333, 0.5, 0.4334], ["Si", 0.0, 0.8333, 0.4334], ["Si", 0.0, 0.3333, 0.4334], ["C", 1.0, 0.5, 0.4198], ["C", 0.1667, 0.8333, 0.4198], ["C", 0.0, 0.0, 0.4198], ["C", 0.1667, 0.3333, 0.4198], ["C", 0.3333, 0.6667, 0.4198], ["C", 0.3333, 0.1667, 0.4198], ["C", 0.5, 0.5, 0.4198], ["C", 0.6667, 0.8333, 0.4198], ["C", 0.5, 1.0, 0.4198], ["C", 0.6667, 0.3333, 0.4198], ["C", 0.8333, 0.6667, 0.4198], ["C", 0.8333, 0.1667, 0.4198], ["Si", 1.0, 0.5, 0.3785], ["Si", 0.1667, 0.8333, 0.3785], ["Si", 0.0, 0.0, 0.3785], ["Si", 0.1667, 0.3333, 0.3785], ["Si", 0.3333, 0.6667, 0.3785], ["Si", 0.3333, 0.1667, 0.3785], ["Si", 0.5, 0.5, 0.3785], ["Si", 0.6667, 0.8333, 0.3785], ["Si", 0.5, 1.0, 0.3785], ["Si", 0.6667, 0.3333, 0.3785], ["Si", 0.8333, 0.6667, 0.3785], ["Si", 0.8333, 0.1667, 0.3785], ["C", 0.1667, 0.6667, 0.3647], ["C", 0.3333, 0.0, 0.3647], ["C", 0.1667, 0.1667, 0.3647], ["C", 0.3333, 0.5, 0.3647], ["C", 0.5, 0.8333, 0.3647], ["C", 0.5, 0.3333, 0.3647], ["C", 0.6667, 0.6667, 0.3647], ["C", 0.8333, 0.0, 0.3647], ["C", 0.6667, 0.1667, 0.3647], ["C", 0.8333, 0.5, 0.3647], ["C", 0.0, 0.8333, 0.3647], ["C", 0.0, 0.3333, 0.3647], ["H", 0.1667, 0.6667, 0.3413], ["H", 0.3333, 0.0, 0.3413], ["H", 0.1667, 0.1667, 0.3413], ["H", 0.3333, 0.5, 0.3413], ["H", 0.5, 0.8333, 0.3413], ["H", 0.5, 0.3333, 0.3413], ["H", 0.6667, 0.6667, 0.3413], ["H", 0.8333, 0.0, 0.3413], ["H", 0.6667, 0.1667, 0.3413], ["H", 0.8333, 0.5, 0.3413], ["H", 0.0, 0.8333, 0.3413], ["H", 0.0, 0.3333, 0.3413], ["Si", 0.9944, 0.5007, 0.9987], ["Si", 0.164, 0.8283, 0.001], ["Si", 0.0008, 0.0005, 0.0008], ["Si", 0.1676, 0.3339, 0.9985], ["Si", 0.3299, 0.665, 0.9989], ["Si", 0.3324, 0.1677, 0.0003], ["Si", 0.498, 0.5036, 0.0001], ["Si", 0.6652, 0.8325, 0.9985], ["Si", 0.4922, 0.9928, 0.9964], ["Si", 0.6665, 0.342, 0.9967], ["Si", 0.8321, 0.67, 0.0004], ["Si", 0.8319, 0.1672, 0.0069], ["C", 0.1641, 0.6629, 0.0137], ["C", 0.3329, 0.999, 0.013], ["C", 0.1662, 0.168, 0.0139], ["C", 0.3307, 0.5007, 0.0136], ["C", 0.4985, 0.8332, 0.0124], ["C", 0.4998, 0.3354, 0.0131], ["C", 0.6649, 0.6691, 0.014], ["C", 0.8313, 0.9992, 0.0135], ["C", 0.6618, 0.1666, 0.0099], ["C", 0.8304, 0.5005, 0.0135], ["C", 0.0008, 0.8346, 0.0145], ["C", 0.9993, 0.3345, 0.0132], ["Si", 0.1662, 0.6658, 0.0548], ["Si", 0.3334, 0.9995, 0.0546], ["Si", 0.1673, 0.1672, 0.0549], ["Si", 0.333, 0.5003, 0.0547], ["Si", 0.4992, 0.8329, 0.0542], ["Si", 0.5005, 0.3344, 0.0545], ["Si", 0.6659, 0.6669, 0.0549], ["Si", 0.8329, 0.9991, 0.0556], ["Si", 0.6648, 0.1667, 0.0545], ["Si", 0.8325, 0.5002, 0.0545], ["Si", 0.0006, 0.8334, 0.0552], ["Si", 0.0007, 0.3343, 0.0553], ["C", 0.1667, 0.5, 0.0686], ["C", 0.3333, 0.8333, 0.0686], ["C", 0.1667, 1.0, 0.0686], ["C", 0.3333, 0.3333, 0.0686], ["C", 0.5, 0.6667, 0.0686], ["C", 0.5, 0.1667, 0.0686], ["C", 0.6667, 0.5, 0.0686], ["C", 0.8333, 0.8333, 0.0686], ["C", 0.6667, 1.0, 0.0686], ["C", 0.8333, 0.3333, 0.0686], ["C", 0.0, 0.6667, 0.0686], ["C", 0.0, 0.1667, 0.0686], ["Si", 0.1667, 0.5, 0.11], ["Si", 0.3333, 0.8333, 0.11], ["Si", 0.1667, 1.0, 0.11], ["Si", 0.3333, 0.3333, 0.11], ["Si", 0.5, 0.6667, 0.11], ["Si", 0.5, 0.1667, 0.11], ["Si", 0.6667, 0.5, 0.11], ["Si", 0.8333, 0.8333, 0.11], ["Si", 0.6667, 1.0, 0.11], ["Si", 0.8333, 0.3333, 0.11], ["Si", 0.0, 0.6667, 0.11], ["Si", 0.0, 0.1667, 0.11], ["C", 0.1667, 0.6667, 0.1237], ["C", 0.3333, 0.0, 0.1237], ["C", 0.1667, 0.1667, 0.1237], ["C", 0.3333, 0.5, 0.1237], ["C", 0.5, 0.8333, 0.1237], ["C", 0.5, 0.3333, 0.1237], ["C", 0.6667, 0.6667, 0.1237], ["C", 0.8333, 0.0, 0.1237], ["C", 0.6667, 0.1667, 0.1237], ["C", 0.8333, 0.5, 0.1237], ["C", 0.0, 0.8333, 0.1237], ["C", 0.0, 0.3333, 0.1237], ["Si", 0.1667, 0.6667, 0.1649], ["Si", 0.3333, 0.0, 0.1649], ["Si", 0.1667, 0.1667, 0.1649], ["Si", 0.3333, 0.5, 0.1649], ["Si", 0.5, 0.8333, 0.1649], ["Si", 0.5, 0.3333, 0.1649], ["Si", 0.6667, 0.6667, 0.1649], ["Si", 0.8333, 0.0, 0.1649], ["Si", 0.6667, 0.1667, 0.1649], ["Si", 0.8333, 0.5, 0.1649], ["Si", 0.0, 0.8333, 0.1649], ["Si", 0.0, 0.3333, 0.1649], ["C", 1.0, 0.5, 0.1786], ["C", 0.1667, 0.8333, 0.1786], ["C", 0.0, 0.0, 0.1786], ["C", 0.1667, 0.3333, 0.1786], ["C", 0.3333, 0.6667, 0.1786], ["C", 0.3333, 0.1667, 0.1786], ["C", 0.5, 0.5, 0.1786], ["C", 0.6667, 0.8333, 0.1786], ["C", 0.5, 1.0, 0.1786], ["C", 0.6667, 0.3333, 0.1786], ["C", 0.8333, 0.6667, 0.1786], ["C", 0.8333, 0.1667, 0.1786], ["Si", 1.0, 0.5, 0.2199], ["Si", 0.1667, 0.8333, 0.2199], ["Si", 0.0, 0.0, 0.2199], ["Si", 0.1667, 0.3333, 0.2199], ["Si", 0.3333, 0.6667, 0.2199], ["Si", 0.3333, 0.1667, 0.2199], ["Si", 0.5, 0.5, 0.2199], ["Si", 0.6667, 0.8333, 0.2199], ["Si", 0.5, 1.0, 0.2199], ["Si", 0.6667, 0.3333, 0.2199], ["Si", 0.8333, 0.6667, 0.2199], ["Si", 0.8333, 0.1667, 0.2199], ["C", 0.1667, 0.6667, 0.2337], ["C", 0.3333, 0.0, 0.2337], ["C", 0.1667, 0.1667, 0.2337], ["C", 0.3333, 0.5, 0.2337], ["C", 0.5, 0.8333, 0.2337], ["C", 0.5, 0.3333, 0.2337], ["C", 0.6667, 0.6667, 0.2337], ["C", 0.8333, 0.0, 0.2337], ["C", 0.6667, 0.1667, 0.2337], ["C", 0.8333, 0.5, 0.2337], ["C", 0.0, 0.8333, 0.2337], ["C", 0.0, 0.3333, 0.2337], ["H", 0.1667, 0.6667, 0.2571], ["H", 0.3333, 0.0, 0.2571], ["H", 0.1667, 0.1667, 0.2571], ["H", 0.3333, 0.5, 0.2571], ["H", 0.5, 0.8333, 0.2571], ["H", 0.5, 0.3333, 0.2571], ["H", 0.6667, 0.6667, 0.2571], ["H", 0.8333, 0.0, 0.2571], ["H", 0.6667, 0.1667, 0.2571], ["H", 0.8333, 0.5, 0.2571], ["H", 0.0, 0.8333, 0.2571], ["H", 0.0, 0.3333, 0.2571], ["O", 0.8329, 0.1603, 0.6342], ["O", 0.346, 0.7692, 0.8411], ["O", 0.7292, 0.1579, 0.6963], ["O", 0.9733, 0.1368, 0.7002], ["O", 0.6426, 0.8798, 0.905], ["O", 0.1545, 0.4013, 0.8875], ["Ga", 0.5502, 0.5205, 0.7242], ["Dy", 0.8598, 0.9638, 0.9267], ["O", 0.8159, 0.5419, 0.8022], ["O", 0.6491, 0.4736, 0.7513], ["O", 0.3046, 0.5736, 0.6966], ["O", 0.834, 0.6823, 0.9659], ["Dy", 0.856, 0.5941, 0.927], ["O", 0.2903, 0.5497, 0.7733], ["O", 0.9842, 0.4944, 0.9637], ["O", 0.5908, 0.689, 0.7438], ["O", 0.5281, 0.5171, 0.81], ["Dy", 0.6179, 0.0721, 0.9191], ["O", 0.8395, 0.1619, 0.9298], ["Dy", 0.4807, 0.3411, 0.9343], ["Ga", 0.224, 0.5414, 0.7348], ["O", 0.4894, 0.1697, 0.7119], ["O", 0.5179, 0.5098, 0.6331], ["Dy", 0.4218, 0.9936, 0.8183], ["Ga", 0.7506, 0.0067, 0.7881], ["Dy", 0.4175, 0.3318, 0.7796], ["O", 0.0989, 0.1124, 0.9101], ["Ga", 0.5865, 0.8461, 0.7298], ["O", 0.6605, 0.828, 0.6335], ["O", 0.2395, 0.8857, 0.9083], ["Dy", 0.4838, 0.9988, 0.6836], ["O", 0.4925, 0.5111, 0.9646], ["O", 0.7498, 0.0023, 0.7466], ["O", 0.251, 0.1642, 0.6773], ["O", 0.6478, 0.8224, 0.8003], ["O", 0.5072, 0.6669, 0.8597], ["O", 0.5828, 0.5487, 0.6858], ["O", 0.0386, 0.6976, 0.8551], ["O", 0.6271, 0.5457, 0.909], ["Ga", 0.1738, 0.245, 0.8801], ["Ga", 0.3295, 0.1848, 0.7137], ["Dy", 0.0826, 0.3456, 0.7857], ["O", 0.9924, 0.002, 0.6346], ["O", 0.6616, 0.3517, 0.9611], ["Ga", 0.6984, 0.531, 0.6574], ["O", 0.6046, 0.3149, 0.8489], ["Dy", 0.8737, 0.547, 0.7317], ["O", 0.5201, 0.1978, 0.9089], ["O", 0.8428, 0.333, 0.7482], ["O", 0.6633, 0.3574, 0.6345], ["O", 0.5463, 0.0236, 0.8685], ["Dy", 0.2338, 0.8649, 0.7428], ["Dy", 0.1591, 0.6045, 0.8745], ["O", 0.3302, 0.1666, 0.9646], ["Dy", 0.7769, 0.3445, 0.8204], ["Dy", 0.8179, 0.3253, 0.6617], ["O", 0.0057, 0.8798, 0.817], ["Dy", 0.1459, 0.6357, 0.6685], ["O", 0.0141, 0.4069, 0.6878], ["O", 0.9057, 0.8684, 0.6925], ["O", 0.2153, 0.2535, 0.802], ["O", 0.3566, 0.7195, 0.9065], ["O", 0.9398, 0.8185, 0.9095], ["Dy", 0.4864, 0.6598, 0.6622], ["O", 0.1744, 0.3447, 0.6362], ["Dy", 0.0483, 0.6961, 0.8094], ["O", 0.5921, 0.8578, 0.6893], ["Ga", 0.492, 0.8258, 0.8737], ["O", 0.4768, 0.976, 0.9599], ["Ga", 0.9147, 0.2614, 0.718], ["O", 0.3725, 0.3084, 0.8818], ["O", 0.9889, 0.5205, 0.9058], ["O", 0.2425, 0.8574, 0.6903], ["Ga", 0.4582, 0.1651, 0.8716], ["O", 0.3672, 0.3601, 0.7303], ["Dy", 0.0347, 0.37, 0.9309], ["O", 0.153, 0.8169, 0.6344], ["O", 0.1834, 0.0413, 0.7358], ["O", 0.0986, 0.3411, 0.7378], ["O", 0.302, 0.0488, 0.8484], ["O", 0.5006, 0.014, 0.6364], ["Dy", 0.1754, 0.3232, 0.683], ["O", 0.9305, 0.7588, 0.7539], ["Dy", 0.0805, 0.9051, 0.8694], ["Ga", 0.0697, 0.0738, 0.8154], ["O", 0.8231, 0.5153, 0.6852], ["O", 0.9473, 0.0944, 0.7881], ["O", 0.1651, 0.3382, 0.9637], ["O", 0.9942, 0.9976, 0.9658], ["O", 0.4615, 0.1593, 0.7808], ["Dy", 0.1621, 0.9906, 0.9379], ["O", 0.6727, 0.8396, 0.9628], ["O", 0.113, 0.6314, 0.7332], ["O", 0.3191, 0.6684, 0.6351], ["O", 0.3338, 0.6734, 0.9626], ["O", 0.462, 0.9161, 0.7356], ["Dy", 0.7329, 0.6724, 0.7839], ["O", 0.1662, 0.8184, 0.9652], ["O", 0.0157, 0.4524, 0.8185], ["O", 0.8317, 0.6755, 0.6339], ["O", 0.9939, 0.5007, 0.6333], ["Dy", 0.4318, 0.6616, 0.8122], ["Dy", 0.6141, 0.1562, 0.7489], ["Dy", 0.9538, 0.9682, 0.7348], ["O", 0.2587, 0.8384, 0.7887], ["Dy", 0.5557, 0.4946, 0.8619], ["O", 0.6765, 0.1215, 0.7991], ["Ga", 0.2988, 0.8028, 0.9383], ["Dy", 0.1012, 0.9349, 0.6676], ["O", 0.0523, 0.1038, 0.8539], ["Dy", 0.5163, 0.6755, 0.9315], ["Dy", 0.8142, 0.9876, 0.6668]]}, "structure_after_r2scan": {"lattice_angstrom": [[9.228, 5.328, 0.0], [-9.228, 5.328, 0.0], [0.0, 0.0, 45.797]], "sites_fractional": [["Si", 0.9995, 0.5004, 0.5981], ["Si", 0.1618, 0.828, 0.5992], ["Si", 0.9988, 0.9993, 0.5991], ["Si", 0.1688, 0.3385, 0.6007], ["Si", 0.3321, 0.6687, 0.5991], ["Si", 0.333, 0.1674, 0.5914], ["Si", 0.5022, 0.5039, 0.5985], ["Si", 0.6667, 0.8334, 0.5984], ["Si", 0.503, 0.0039, 0.6016], ["Si", 0.6689, 0.3386, 0.5994], ["Si", 0.8332, 0.6694, 0.5988], ["Si", 0.8355, 0.1664, 0.5989], ["C", 0.1666, 0.6667, 0.5845], ["C", 0.3328, 0.9988, 0.5862], ["C", 0.1661, 0.169, 0.5856], ["C", 0.3344, 0.5025, 0.5854], ["C", 0.4996, 0.8363, 0.5858], ["C", 0.5007, 0.3348, 0.585], ["C", 0.6672, 0.668, 0.5841], ["C", 0.8338, 0.0002, 0.5847], ["C", 0.6677, 0.1698, 0.5863], ["C", 0.8332, 0.5022, 0.5846], ["C", 0.0005, 0.8348, 0.5849], ["C", 0.0013, 0.3336, 0.5851], ["Si", 0.1663, 0.6662, 0.5436], ["Si", 0.3333, 0.999, 0.5434], ["Si", 0.1658, 0.1672, 0.5432], ["Si", 0.3333, 0.501, 0.544], ["Si", 0.5001, 0.834, 0.5442], ["Si", 0.5008, 0.3342, 0.5428], ["Si", 0.6668, 0.6673, 0.5435], ["Si", 0.8331, 0.9995, 0.5437], ["Si", 0.6672, 0.1672, 0.5444], ["Si", 0.8334, 0.5001, 0.5437], ["Si", 0.9993, 0.8329, 0.5438], ["Si", 0.0004, 0.3336, 0.544], ["C", 0.1667, 0.5, 0.5298], ["C", 0.3333, 0.8333, 0.5298], ["C", 0.1667, 1.0, 0.5298], ["C", 0.3333, 0.3333, 0.5298], ["C", 0.5, 0.6667, 0.5298], ["C", 0.5, 0.1667, 0.5298], ["C", 0.6667, 0.5, 0.5298], ["C", 0.8333, 0.8333, 0.5298], ["C", 0.6667, 1.0, 0.5298], ["C", 0.8333, 0.3333, 0.5298], ["C", 0.0, 0.6667, 0.5298], ["C", 0.0, 0.1667, 0.5298], ["Si", 0.1667, 0.5, 0.4884], ["Si", 0.3333, 0.8333, 0.4884], ["Si", 0.1667, 1.0, 0.4884], ["Si", 0.3333, 0.3333, 0.4884], ["Si", 0.5, 0.6667, 0.4884], ["Si", 0.5, 0.1667, 0.4884], ["Si", 0.6667, 0.5, 0.4884], ["Si", 0.8333, 0.8333, 0.4884], ["Si", 0.6667, 1.0, 0.4884], ["Si", 0.8333, 0.3333, 0.4884], ["Si", 0.0, 0.6667, 0.4884], ["Si", 0.0, 0.1667, 0.4884], ["C", 0.1667, 0.6667, 0.4747], ["C", 0.3333, 0.0, 0.4747], ["C", 0.1667, 0.1667, 0.4747], ["C", 0.3333, 0.5, 0.4747], ["C", 0.5, 0.8333, 0.4747], ["C", 0.5, 0.3333, 0.4747], ["C", 0.6667, 0.6667, 0.4747], ["C", 0.8333, 0.0, 0.4747], ["C", 0.6667, 0.1667, 0.4747], ["C", 0.8333, 0.5, 0.4747], ["C", 0.0, 0.8333, 0.4747], ["C", 0.0, 0.3333, 0.4747], ["Si", 0.1667, 0.6667, 0.4334], ["Si", 0.3333, 0.0, 0.4334], ["Si", 0.1667, 0.1667, 0.4334], ["Si", 0.3333, 0.5, 0.4334], ["Si", 0.5, 0.8333, 0.4334], ["Si", 0.5, 0.3333, 0.4334], ["Si", 0.6667, 0.6667, 0.4334], ["Si", 0.8333, 0.0, 0.4334], ["Si", 0.6667, 0.1667, 0.4334], ["Si", 0.8333, 0.5, 0.4334], ["Si", 0.0, 0.8333, 0.4334], ["Si", 0.0, 0.3333, 0.4334], ["C", 1.0, 0.5, 0.4198], ["C", 0.1667, 0.8333, 0.4198], ["C", 0.0, 0.0, 0.4198], ["C", 0.1667, 0.3333, 0.4198], ["C", 0.3333, 0.6667, 0.4198], ["C", 0.3333, 0.1667, 0.4198], ["C", 0.5, 0.5, 0.4198], ["C", 0.6667, 0.8333, 0.4198], ["C", 0.5, 1.0, 0.4198], ["C", 0.6667, 0.3333, 0.4198], ["C", 0.8333, 0.6667, 0.4198], ["C", 0.8333, 0.1667, 0.4198], ["Si", 1.0, 0.5, 0.3785], ["Si", 0.1667, 0.8333, 0.3785], ["Si", 0.0, 0.0, 0.3785], ["Si", 0.1667, 0.3333, 0.3785], ["Si", 0.3333, 0.6667, 0.3785], ["Si", 0.3333, 0.1667, 0.3785], ["Si", 0.5, 0.5, 0.3785], ["Si", 0.6667, 0.8333, 0.3785], ["Si", 0.5, 1.0, 0.3785], ["Si", 0.6667, 0.3333, 0.3785], ["Si", 0.8333, 0.6667, 0.3785], ["Si", 0.8333, 0.1667, 0.3785], ["C", 0.1667, 0.6667, 0.3647], ["C", 0.3333, 0.0, 0.3647], ["C", 0.1667, 0.1667, 0.3647], ["C", 0.3333, 0.5, 0.3647], ["C", 0.5, 0.8333, 0.3647], ["C", 0.5, 0.3333, 0.3647], ["C", 0.6667, 0.6667, 0.3647], ["C", 0.8333, 0.0, 0.3647], ["C", 0.6667, 0.1667, 0.3647], ["C", 0.8333, 0.5, 0.3647], ["C", 0.0, 0.8333, 0.3647], ["C", 0.0, 0.3333, 0.3647], ["H", 0.1667, 0.6667, 0.3413], ["H", 0.3333, 0.0, 0.3413], ["H", 0.1667, 0.1667, 0.3413], ["H", 0.3333, 0.5, 0.3413], ["H", 0.5, 0.8333, 0.3413], ["H", 0.5, 0.3333, 0.3413], ["H", 0.6667, 0.6667, 0.3413], ["H", 0.8333, 0.0, 0.3413], ["H", 0.6667, 0.1667, 0.3413], ["H", 0.8333, 0.5, 0.3413], ["H", 0.0, 0.8333, 0.3413], ["H", 0.0, 0.3333, 0.3413], ["Si", 0.9948, 0.4972, 0.9983], ["Si", 0.1641, 0.8253, 0.0006], ["Si", 0.0006, 0.9978, 0.001], ["Si", 0.1681, 0.3315, 0.9988], ["Si", 0.3313, 0.6633, 0.9988], ["Si", 0.3342, 0.1666, 0.0004], ["Si", 0.4983, 0.4993, 0.9998], ["Si", 0.6641, 0.8289, 0.9984], ["Si", 0.4935, 0.9913, 0.997], ["Si", 0.6685, 0.3391, 0.9978], ["Si", 0.8326, 0.6675, 0.9999], ["Si", 0.8326, 0.1648, 0.006], ["C", 0.1646, 0.6605, 0.0134], ["C", 0.3324, 0.9968, 0.0129], ["C", 0.1669, 0.1657, 0.0138], ["C", 0.3319, 0.4989, 0.0134], ["C", 0.4989, 0.8311, 0.0125], ["C", 0.5008, 0.3332, 0.0134], ["C", 0.6651, 0.666, 0.0136], ["C", 0.8309, 0.9967, 0.0133], ["C", 0.6628, 0.1642, 0.0107], ["C", 0.8326, 0.4997, 0.0136], ["C", 0.0009, 0.8319, 0.0143], ["C", 0.9995, 0.332, 0.0132], ["Si", 0.166, 0.6653, 0.0546], ["Si", 0.333, 0.9989, 0.0544], ["Si", 0.1673, 0.1668, 0.0548], ["Si", 0.3333, 0.5, 0.0545], ["Si", 0.4992, 0.8323, 0.0542], ["Si", 0.5006, 0.3341, 0.0546], ["Si", 0.6658, 0.6663, 0.0546], ["Si", 0.8326, 0.9988, 0.0554], ["Si", 0.6652, 0.1661, 0.0547], ["Si", 0.833, 0.5003, 0.0545], ["Si", 0.0007, 0.8329, 0.055], ["Si", 0.0005, 0.3337, 0.0552], ["C", 0.1667, 0.5, 0.0686], ["C", 0.3333, 0.8333, 0.0686], ["C", 0.1667, 1.0, 0.0686], ["C", 0.3333, 0.3333, 0.0686], ["C", 0.5, 0.6667, 0.0686], ["C", 0.5, 0.1667, 0.0686], ["C", 0.6667, 0.5, 0.0686], ["C", 0.8333, 0.8333, 0.0686], ["C", 0.6667, 1.0, 0.0686], ["C", 0.8333, 0.3333, 0.0686], ["C", 0.0, 0.6667, 0.0686], ["C", 0.0, 0.1667, 0.0686], ["Si", 0.1667, 0.5, 0.11], ["Si", 0.3333, 0.8333, 0.11], ["Si", 0.1667, 1.0, 0.11], ["Si", 0.3333, 0.3333, 0.11], ["Si", 0.5, 0.6667, 0.11], ["Si", 0.5, 0.1667, 0.11], ["Si", 0.6667, 0.5, 0.11], ["Si", 0.8333, 0.8333, 0.11], ["Si", 0.6667, 1.0, 0.11], ["Si", 0.8333, 0.3333, 0.11], ["Si", 0.0, 0.6667, 0.11], ["Si", 0.0, 0.1667, 0.11], ["C", 0.1667, 0.6667, 0.1237], ["C", 0.3333, 0.0, 0.1237], ["C", 0.1667, 0.1667, 0.1237], ["C", 0.3333, 0.5, 0.1237], ["C", 0.5, 0.8333, 0.1237], ["C", 0.5, 0.3333, 0.1237], ["C", 0.6667, 0.6667, 0.1237], ["C", 0.8333, 0.0, 0.1237], ["C", 0.6667, 0.1667, 0.1237], ["C", 0.8333, 0.5, 0.1237], ["C", 0.0, 0.8333, 0.1237], ["C", 0.0, 0.3333, 0.1237], ["Si", 0.1667, 0.6667, 0.1649], ["Si", 0.3333, 0.0, 0.1649], ["Si", 0.1667, 0.1667, 0.1649], ["Si", 0.3333, 0.5, 0.1649], ["Si", 0.5, 0.8333, 0.1649], ["Si", 0.5, 0.3333, 0.1649], ["Si", 0.6667, 0.6667, 0.1649], ["Si", 0.8333, 0.0, 0.1649], ["Si", 0.6667, 0.1667, 0.1649], ["Si", 0.8333, 0.5, 0.1649], ["Si", 0.0, 0.8333, 0.1649], ["Si", 0.0, 0.3333, 0.1649], ["C", 1.0, 0.5, 0.1786], ["C", 0.1667, 0.8333, 0.1786], ["C", 0.0, 0.0, 0.1786], ["C", 0.1667, 0.3333, 0.1786], ["C", 0.3333, 0.6667, 0.1786], ["C", 0.3333, 0.1667, 0.1786], ["C", 0.5, 0.5, 0.1786], ["C", 0.6667, 0.8333, 0.1786], ["C", 0.5, 1.0, 0.1786], ["C", 0.6667, 0.3333, 0.1786], ["C", 0.8333, 0.6667, 0.1786], ["C", 0.8333, 0.1667, 0.1786], ["Si", 1.0, 0.5, 0.2199], ["Si", 0.1667, 0.8333, 0.2199], ["Si", 0.0, 0.0, 0.2199], ["Si", 0.1667, 0.3333, 0.2199], ["Si", 0.3333, 0.6667, 0.2199], ["Si", 0.3333, 0.1667, 0.2199], ["Si", 0.5, 0.5, 0.2199], ["Si", 0.6667, 0.8333, 0.2199], ["Si", 0.5, 1.0, 0.2199], ["Si", 0.6667, 0.3333, 0.2199], ["Si", 0.8333, 0.6667, 0.2199], ["Si", 0.8333, 0.1667, 0.2199], ["C", 0.1667, 0.6667, 0.2337], ["C", 0.3333, 0.0, 0.2337], ["C", 0.1667, 0.1667, 0.2337], ["C", 0.3333, 0.5, 0.2337], ["C", 0.5, 0.8333, 0.2337], ["C", 0.5, 0.3333, 0.2337], ["C", 0.6667, 0.6667, 0.2337], ["C", 0.8333, 0.0, 0.2337], ["C", 0.6667, 0.1667, 0.2337], ["C", 0.8333, 0.5, 0.2337], ["C", 0.0, 0.8333, 0.2337], ["C", 0.0, 0.3333, 0.2337], ["H", 0.1667, 0.6667, 0.2571], ["H", 0.3333, 0.0, 0.2571], ["H", 0.1667, 0.1667, 0.2571], ["H", 0.3333, 0.5, 0.2571], ["H", 0.5, 0.8333, 0.2571], ["H", 0.5, 0.3333, 0.2571], ["H", 0.6667, 0.6667, 0.2571], ["H", 0.8333, 0.0, 0.2571], ["H", 0.6667, 0.1667, 0.2571], ["H", 0.8333, 0.5, 0.2571], ["H", 0.0, 0.8333, 0.2571], ["H", 0.0, 0.3333, 0.2571], ["O", 0.8376, 0.161, 0.6345], ["O", 0.3717, 0.7688, 0.8374], ["O", 0.7433, 0.1546, 0.6964], ["O", 0.9927, 0.1453, 0.6992], ["O", 0.6448, 0.8612, 0.9041], ["O", 0.1554, 0.3732, 0.8881], ["Ga", 0.5779, 0.5339, 0.7254], ["Dy", 0.8592, 0.9393, 0.9263], ["O", 0.8746, 0.5489, 0.7947], ["O", 0.6809, 0.4922, 0.752], ["O", 0.3177, 0.5729, 0.698], ["O", 0.8356, 0.6778, 0.9652], ["Dy", 0.8705, 0.5823, 0.9282], ["O", 0.3153, 0.5398, 0.7758], ["O", 0.9836, 0.4855, 0.9632], ["O", 0.6081, 0.6948, 0.7465], ["O", 0.5753, 0.5246, 0.812], ["Dy", 0.6216, 0.0554, 0.9204], ["O", 0.8408, 0.1406, 0.9319], ["Dy", 0.499, 0.3347, 0.9341], ["Ga", 0.244, 0.5384, 0.7372], ["O", 0.5022, 0.1628, 0.7142], ["O", 0.517, 0.5066, 0.6337], ["Dy", 0.4586, 0.0014, 0.8187], ["Ga", 0.7849, 0.0041, 0.7887], ["Dy", 0.4601, 0.3477, 0.7806], ["O", 0.0897, 0.0963, 0.91], ["Ga", 0.6041, 0.8467, 0.7302], ["O", 0.6657, 0.8306, 0.6339], ["O", 0.2809, 0.9208, 0.9101], ["Dy", 0.4966, 0.9969, 0.6843], ["O", 0.4934, 0.5001, 0.9642], ["O", 0.7685, 0.0044, 0.7472], ["O", 0.2716, 0.1732, 0.6781], ["O", 0.6922, 0.8252, 0.8037], ["O", 0.4932, 0.637, 0.8608], ["O", 0.5974, 0.5543, 0.6865], ["O", 0.0757, 0.6975, 0.854], ["O", 0.6399, 0.5447, 0.9098], ["Ga", 0.1842, 0.2237, 0.88], ["Ga", 0.3522, 0.1955, 0.7144], ["Dy", 0.1135, 0.3348, 0.7883], ["O", 0.0031, 0.0045, 0.6346], ["O", 0.6697, 0.348, 0.9624], ["Ga", 0.7112, 0.5317, 0.6586], ["O", 0.6301, 0.3136, 0.8479], ["Dy", 0.896, 0.5465, 0.7337], ["O", 0.5828, 0.2252, 0.9074], ["O", 0.8569, 0.3275, 0.7485], ["O", 0.6708, 0.3571, 0.6354], ["O", 0.5592, 0.0125, 0.87], ["Dy", 0.2434, 0.8659, 0.7421], ["Dy", 0.1662, 0.5696, 0.8714], ["O", 0.3378, 0.1685, 0.9646], ["Dy", 0.7892, 0.3424, 0.815], ["Dy", 0.8285, 0.3264, 0.6626], ["O", 0.0189, 0.8562, 0.8124], ["Dy", 0.1553, 0.6374, 0.6671], ["O", 0.0274, 0.4143, 0.6892], ["O", 0.9238, 0.8782, 0.6916], ["O", 0.25, 0.2419, 0.8023], ["O", 0.354, 0.7127, 0.9055], ["O", 0.9656, 0.8069, 0.9107], ["Dy", 0.4973, 0.6611, 0.6625], ["O", 0.1758, 0.3427, 0.6359], ["Dy", 0.1, 0.692, 0.8085], ["O", 0.6072, 0.8582, 0.6898], ["Ga", 0.4947, 0.811, 0.8734], ["O", 0.4796, 0.9746, 0.9607], ["Ga", 0.9346, 0.2652, 0.7186], ["O", 0.3849, 0.2927, 0.8851], ["O", 0.0118, 0.5176, 0.9053], ["O", 0.2509, 0.8535, 0.6908], ["Ga", 0.493, 0.1606, 0.8722], ["O", 0.3981, 0.3689, 0.7323], ["Dy", 0.0339, 0.3511, 0.9305], ["O", 0.157, 0.8158, 0.6345], ["O", 0.2059, 0.0524, 0.7363], ["O", 0.1156, 0.3384, 0.7397], ["O", 0.3333, 0.0471, 0.8493], ["O", 0.5016, 0.0125, 0.6369], ["Dy", 0.1919, 0.329, 0.682], ["O", 0.9611, 0.7719, 0.7495], ["Dy", 0.1162, 0.8967, 0.8715], ["Ga", 0.1025, 0.055, 0.8133], ["O", 0.8363, 0.5167, 0.6863], ["O", 0.9814, 0.0843, 0.7861], ["O", 0.1655, 0.3338, 0.9639], ["O", 0.9936, 0.9915, 0.9659], ["O", 0.5402, 0.204, 0.7859], ["Dy", 0.1677, 0.9931, 0.9392], ["O", 0.6677, 0.8307, 0.9624], ["O", 0.1345, 0.6285, 0.7413], ["O", 0.3264, 0.6666, 0.6354], ["O", 0.3371, 0.6711, 0.9624], ["O", 0.4753, 0.9117, 0.7356], ["Dy", 0.7924, 0.6927, 0.7858], ["O", 0.1656, 0.8122, 0.9645], ["O", 0.04, 0.4399, 0.8209], ["O", 0.8342, 0.6755, 0.6342], ["O", 0.9984, 0.499, 0.6335], ["Dy", 0.4729, 0.6626, 0.8117], ["Dy", 0.6359, 0.1467, 0.7494], ["Dy", 0.9781, 0.9799, 0.7343], ["O", 0.2934, 0.8739, 0.7879], ["Dy", 0.5664, 0.4801, 0.8638], ["O", 0.7074, 0.1117, 0.8005], ["Ga", 0.3035, 0.8013, 0.938], ["Dy", 0.1184, 0.9439, 0.6676], ["O", 0.0828, 0.082, 0.8523], ["Dy", 0.5128, 0.6625, 0.9316], ["Dy", 0.8264, 0.9903, 0.6666]]}, "definitions": "The barrier for holes is the channel's valence edge less the insulator's, and that for electrons is the insulator's conduction edge less the channel's. By our own rule, the glass's valence edge passes over one filled level for every 20 anions, which in oxides usually puts it 0.2 to 0.7 eV under the highest, and with nitrogen can put it further. Its conduction edge passes over up to as many empty levels that are spread over fewer than ten atoms.", "run_times": ["r²SCAN and HSE06 on the channel's crystal in our DFT code (8 atoms): 8 s on 16 vCPUs (Intel Xeon).", "melt, quench and vibrations of the glass with PET-MAD, 6 runs (100 atoms): 1,215 to 1,821 s each on 4 vCPUs (AMD EPYC, Intel Xeon).", "r²SCAN relaxation of the glass in our DFT code, 6 runs (100 atoms): 254 to 564 s each on 16 vCPUs (AMD EPYC, Intel Xeon).", "levels of the glass in our DFT code, once with HSE06 and twice with dielectric-dependent PBE0, 6 runs (100 atoms): 234 to 419 s each on 16 vCPUs (AMD EPYC).", "melt and quench of the insulator on the channel with PET-MAD, 10 runs (280 atoms): 932 to 1,899 s each on 16 vCPUs (AMD EPYC).", "r²SCAN relaxation of the stack in our DFT code, 10 runs (376 atoms): 204 to 371 s each on 16 vCPUs (AMD EPYC)."]}